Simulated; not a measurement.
{"formula": "Mg4Zn7", "space_group": "C2/m", "property": "relaxed structure and formation energy", "method": {"name": "r²SCAN", "program": "dft", "known_error": "On alloys and other crystals with few anions or none in our tests, it missed measured formation enthalpies by 0.05 eV per atom and volumes by 1.5% on average. Its competing phases and elements may have used any of our builds. Put on one zero, their energies agreed within 0.13 meV per atom in nine of ten, but about one magnetic run in fifty ended in another state."}, "notes": ["The hull is built from a list of measured and predicted phases of these elements, in the same method. Most of those were relaxed by a learned potential and then loosely by DFT, which in a few left the potential's cell as it was.", "The states at the Fermi level are averaged over about 0.1 eV.", "A label such as Mg1 counts that element's sites, in the structure's order.", "The formation energy is relative to hcp Mg and hcp Zn.", "Our list of phases has no other structure of this formula, so none was compared."], "caution": "Some of these results are doubtful; see the notes after them.", "structure": {"cell": {"a": 25.517, "b": 5.124, "c": 14.02, "beta": 102.64}, "sites": [["Mg", "4i", 0.0079, 0, 0.4049], ["Mg", "4i", 0.0351, 0, 0.2134], ["Mg", "4i", 0.125, 0, 0.5978], ["Mg", "4i", 0.1608, 0, 0.2477], ["Mg", "4i", 0.1773, 0, 0.8231], ["Mg", "4i", 0.2142, 0, 0.4729], ["Mg", "4i", 0.3038, 0, 0.8521], ["Mg", "4i", 0.3587, 0, 0.0776], ["Mg", "4i", 0.4421, 0, 0.4541], ["Mg", "4i", 0.4846, 0, 0.1032], ["Zn", "2a", 0, 0, 0], ["Zn", "4e", 0.25, 0.25, 0], ["Zn", "4i", 0.0781, 0, 0.9071], ["Zn", "4i", 0.1689, 0, 0.0351], ["Zn", "4i", 0.2589, 0, 0.1625], ["Zn", "4i", 0.3119, 0, 0.6408], ["Zn", "4i", 0.3306, 0, 0.4648], ["Zn", "4i", 0.35, 0, 0.2878], ["Zn", "4i", 0.4028, 0, 0.7691], ["Zn", "4i", 0.4816, 0, 0.678], ["Zn", "8j", 0.069, 0.2478, 0.7457], ["Zn", "8j", 0.088, 0.2546, 0.0715], ["Zn", "8j", 0.1067, 0.2406, 0.3965], ["Zn", "8j", 0.2321, 0.2458, 0.6742]], "relaxed_in": "r²SCAN", "before_relaxation": {"source": "a measured one from the Crystallography Open Database", "space_group": "C2/m", "cell": {"a": 25.96, "b": 5.24, "c": 14.28, "beta": 102.5}, "sites": [["Mg", "4i", 0.008, 0, 0.403], ["Mg", "4i", 0.033, 0, 0.226], ["Mg", "4i", 0.129, 0, 0.608], ["Mg", "4i", 0.166, 0, 0.247], ["Mg", "4i", 0.177, 0, 0.821], ["Mg", "4i", 0.213, 0, 0.477], ["Mg", "4i", 0.307, 0, 0.851], ["Mg", "4i", 0.361, 0, 0.07], ["Mg", "4i", 0.445, 0, 0.457], ["Mg", "4i", 0.479, 0, 0.102], ["Zn", "2a", 0, 0, 0], ["Zn", "4e", 0.25, 0.25, 0], ["Zn", "4i", 0.079, 0, 0.909], ["Zn", "4i", 0.168, 0, 0.033], ["Zn", "4i", 0.256, 0, 0.157], ["Zn", "4i", 0.313, 0, 0.638], ["Zn", "4i", 0.33, 0, 0.466], ["Zn", "4i", 0.349, 0, 0.287], ["Zn", "4i", 0.4, 0, 0.766], ["Zn", "4i", 0.479, 0, 0.678], ["Zn", "8j", 0.07, 0.25, 0.748], ["Zn", "8j", 0.086, 0.25, 0.069], ["Zn", "8j", 0.108, 0.25, 0.398], ["Zn", "8j", 0.232, 0.25, 0.673]]}}, "values": {"formation_energy_eV_per_atom": -0.155, "energy_above_hull_meV_per_atom": 3, "cohesive_energy_eV_per_atom": 1.71, "band_gap_eV": 0.0, "states_at_fermi_level_per_eV_per_atom": 0.22, "unenhanced_sommerfeld_coefficient_mJ_per_K2_per_mol_of_atoms": 0.52, "density_g_per_cm3": 5.15, "volume_Å3_per_atom": 16.26, "magnetic_order": "none", "dimensions_of_bonding": 3, "is_polar": false, "nearest_neighbours_Å": {"Zn–Zn": 2.47, "Mg–Mg": 2.78, "Mg–Zn": 2.83}, "neighbours": {"Mg1": "8 Mg at 2.78 to 3.56 Å and 6 Zn (2 at 2.83 and 4 at 2.85 Å)", "Mg2": "4 Mg (1 at 2.92, 2 at 3.12 and 1 at 3.14 Å) and 12 Zn at 2.93 to 3.11 Å", "Mg3": "10 Zn at 2.99 to 3.04 Å and 6 Mg at 3.08 to 3.56 Å", "Mg4, Mg5, Mg6, Mg7, Mg8 and Mg10": "12 Zn at 2.99 to 3.05 Å and 4 Mg at 3.12 to 3.17 Å", "Mg9": "8 Zn at 2.88 to 3.08 Å and 7 Mg at 2.95 to 3.32 Å", "Zn1, Zn3, Zn4, Zn5, Zn6, Zn7, Zn8, Zn9 and Zn13": "6 Zn at 2.47 to 2.66 Å and 6 Mg at 2.83 to 3.06 Å [icosahedron]", "Zn2, Zn12 and Zn14": "6 Zn at 2.51 to 2.62 Å and 6 Mg at 2.94 to 3.04 Å [icosahedron]", "Zn10": "5 Zn (2 at 2.57, 1 at 2.61 and 2 at 2.63 Å) and 7 Mg at 2.85 to 3.08 Å [icosahedron]", "Zn11": "5 Zn at 2.54 to 2.58 Å and 7 Mg at 2.85 to 3.11 Å [icosahedron]"}, "lowest_mixture_of_other_formulas": [{"formula": "MgZn2", "space_group": "P6_3/mmc", "share_of_atoms": 0.955, "formation_energy_eV_per_atom": -0.165, "structure_is_from": "the Materials Project"}, {"formula": "Mg", "share_of_atoms": 0.045}], "energy_above_that_mixture_meV_per_atom": 3}, "measured": ["Measured at an unlisted temperature: a = 25.960 Å, b = 5.240 Å, c = 14.280 Å and β = 102.50° (Kristallografiya 20, 538, 1975; COD 1523102). The relaxed volume is 5.7% smaller. In the measured cell, the relaxed fractional coordinates put every atom within 0.20 Å of its measured place.", "Measured: density 4.8 g/cm³ (directly measured density).", "Measured: volume 17.24 Å³/atom (diffraction)."], "notes_on_the_results": {"notes": ["DFT reaches this structure both by itself and after a learned potential has taken the relaxation's first steps. No distortion of lower symmetry was looked for, except any that an order of spins or orbitals brings, so the crystal may be unstable against one.", "Its volume ends 6% smaller than in the measured structure from which it began, which is beyond the usual error.", "The relaxed crystal is itself among the listed phases, and the Materials Project or the COD lists a sample in its space group.", "No lower state came from starting with parallel spins."]}, "run_times": {"relaxation_and_ground_state": ["The learned potential PET-MAD, first guess at the structure, which DFT may not use (55 atoms): 21 s on 4 vCPUs (AMD EPYC).", "r²SCAN single point, 6 runs (55 atoms): from 23 s (60 k-points, light settings) to 65 s (60 k-points, spin-polarised, light settings) on 16 vCPUs, summing to 4.3 min.", "r²SCAN relaxation, 2 runs (55 atoms, 4 steps): 26 s (25 k-points) and 43 s (60 k-points) on 16 vCPUs (AMD EPYC).", "r²SCAN single point with band energies (55 atoms, 60 k-points, bands at 114 k-points): 1.8 min on 16 vCPUs (AMD EPYC).", "Together these used 1.9 vCPU-hours."]}}